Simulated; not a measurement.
{"formula": "RbH", "space_group": "Fm-3m", "property": "point defect", "of": {"defect": "interstitial Rb"}, "method": {"name": "HSE06 supercell at one k-point, with the atoms held where r²SCAN+rVV10 left them after a search in PBEsol, and corrected for its size", "program": "VASP 6.6.1, with our DFT code for the band gap and the permittivities, and pydefect 0.10.1 for the correction"}, "notes": ["Charges from +1 to −1 were calculated, in a supercell of 54 atoms whose images lie 12.6 Å apart. There, at one mean-value k-point, away from Γ, VASP relaxed four defect structures with PBEsol, and then, with r²SCAN+rVV10, the best at each charge that the defect held. A relaxation stops, often at its first step in the second functional, once it is predicted to gain under 4 meV more in the first or 8 meV in the second, and that gain is counted. One that runs out of steps may have up to 50 meV left. The size correction (after Kumagai and Oba) uses a static permittivity of 7.2.", "Only the nearest neighbours are listed, so longer bonds may be left out.", "The remaining notes are on the crystal's structure and ground state.", "The gap in r²SCAN+rVV10 is typically 20 to 30% too narrow, by our tests."], "caution": "Some of these results are doubtful; see the notes after them.", "values": {"host_band_gap_eV": 3.9, "stable_charges": [1, 0], "transition_levels": [{"charges": "+1/0", "above_valence_band_eV": 3.77, "below_conduction_band_eV": 0.13, "kind": "shallow donor"}]}, "structure": {"cell": {"a": 5.948}, "sites": [["Rb", "4a", 0, 0, 0], ["H", "4b", 0.5, 0.5, 0.5]], "relaxed_in": "r²SCAN+rVV10", "starting_structure": "a measured one, of the deuterated compound, from the Crystallography Open Database"}, "ground_state": {"method": "r²SCAN+rVV10", "program": "our DFT code", "energy_above_hull_meV_per_atom": 0, "magnetic_order": "none"}, "notes_on_the_results": {"notes": ["VASP then ran HSE06 on two of the defect's structures and on the perfect cell, with the atoms held. Those are the states that were stable in r²SCAN or might become so, and the hybrid hasn't tested any other charge. The valence-band top is the perfect cell's highest level, moved by r²SCAN's step from its k-point to the true top, and the gap of 3.9 eV is HSE06's by our DFT code.", "As the Fermi level rises through the gap, the defect's charge goes from +1 to 0. (+1/0) is shallow: no deeper state of its electron was found, and a hydrogen-like model with a calculated band mass of 0.48 free-electron masses binds it by roughly 0.13 eV. No negative state was found to be stable in the gap.", "Counting from the valence-band top, the study from r²SCAN+rVV10's energies, in the same gap, has (+1/0) shallow, about 0.13 eV from the conduction-band bottom by a hydrogen-like model.", "At a charge of +1, it has 4 H at 2.62 Å and 3 Rb at 3.18 Å.", "In HSE06 some of the charge is in a band at a charge of 0, so that state is left out.", "These further numbers aren't settled. A state at a charge of 0 isn't counted, since some of the charge is in a band. If it is counted, then by HSE06's own states, at +1 and 0, (+1/0) lies 0.20 eV below the conduction-band bottom. The energy of so spread an electron depends on the cell. At its one k-point, the perfect crystal's lowest empty level lies 0.23 eV above the conduction-band bottom, and the electron gains up to 0.09 eV by exchange with itself.", "A shallow level's depth isn't the hybrid's own, since the model takes its mass and permittivity from the study in r²SCAN. HSE06 often makes so wide a gap too narrow, by a few tenths of an eV or, in the widest, by over 2 eV, so levels may lie further from one edge or both than is given, and one just inside the true gap may be missed.", "The remaining notes are on the crystal's structure and ground state.", "Learned potentials relaxed some other structures of this formula and put them higher, and DFT didn't calculate them, so one may still be lower."], "on_the_method": {"known_error": "This sort of defect wasn't checked systematically, but donors' levels deeper than 0.1 eV were 0.3 eV from measured ones on average, and anion vacancies' 0.5 eV."}}, "run_times": {"this_property": ["Our DFT code, r²SCAN single point, 2 runs (2 atoms): 3 s (6×6×6 k-mesh) and 4 s (9×9×9 k-mesh) on 4 vCPUs (AMD EPYC).", "Our DFT code, r²SCAN single point with band energies, 2 runs (2 atoms, 6×6×6 k-mesh): 4 s (bands at 47 k-points) and 4 s (bands at 3 k-points) on 4 vCPUs.", "Our DFT code, HSE06 single point with band energies (2 atoms, 5×5×5 k-mesh, bands at 1 k-point): 5 s on 16 vCPUs (AMD EPYC).", "Our DFT code, r²SCAN single point with band energies (2 atoms, 7×7×7 k-mesh, bands at 4 k-points): 4 s on 4 vCPUs (AMD EPYC).", "Our DFT code, r²SCAN DFPT Γ-point phonons, permittivity and Born charges with their ground state (2 atoms, 6×6×6 k-mesh, further k-points of its own for the field's response): 8 s on 4 vCPUs (AMD EPYC).", "pydefect, finite-size charge corrections, 5 runs: 2 to 3 s each on 4 vCPUs, summing to 12 s.", "Its runs, timed or not, include those on the perfect crystal, and the semilocal search for the defect's structures."]}}